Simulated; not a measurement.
{"formula": "Y5In4Ga", "space_group": "P4/mmm", "property": "plasma frequency and Fermi velocity", "method": {"name": "r²SCAN", "program": "The DFT code and BoltzTraP2 26.3.1", "known_error": "In our tests on 28 metals, its plasma frequencies missed the measured ones by 13% in the median and were mostly too high, most of all in the magnets Fe and FeSn, at 1.7 and 2.6 times the measured."}, "notes": ["BoltzTraP2 interpolated the bands from 220 irreducible k-points. The sums over the Fermi surface are at 300 K, without spin–orbit coupling. The plasma frequency is Drude's, unscreened. All electrons are taken to have one mean free path λ, which isn't calculated. Correlations that make electrons heavier are left out."], "caution": "The crystal's structure or ground state is in some doubt; see the notes after the results.", "values": {"plasma_frequency_eV": 3.44, "rms_fermi_velocity_1e5_m_per_s": 5.14, "resistivity_times_mean_free_path_1e-16_ohm_m2": 25.8, "lowest_plasma_frequency_eV": 2.71, "highest_plasma_frequency_eV": 3.75, "resistivity_times_mean_free_path_along_best_axis_1e-16_ohm_m2": 22.0, "resistivity_times_mean_free_path_along_worst_axis_1e-16_ohm_m2": 39.1}, "structure": {"cell": {"a": 3.659, "c": 19.197}, "sites": [["Y", "1a", 0, 0, 0], ["Y", "2g", 0, 0, 0.2059], ["Y", "2g", 0, 0, 0.4093], ["In", "2h", 0.5, 0.5, 0.103], ["In", "2h", 0.5, 0.5, 0.3074], ["Ga", "1d", 0.5, 0.5, 0.5]], "relaxed_in": "r²SCAN", "starting_structure": "a calculated one from the Alexandria database"}, "ground_state": {"method": "r²SCAN", "program": "dft", "energy_above_hull_meV_per_atom": 42, "magnetic_order": "none"}, "notes_on_the_results": {"notes": ["The plasma frequency is 3.75 eV in the ab plane and 2.71 along c, with a root mean square of 3.44. On their own k-mesh, these sums have 0.44 states per eV and atom at the Fermi level.", "The resistivity times λ is 22.0 × 10⁻¹⁶ Ω m² in the ab plane and 39.1 along c, with a harmonic mean of 25.8.", "The remaining notes are on the crystal's structure and ground state.", "Started from a learned potential's guess instead, DFT relaxes the crystal into another form, with space group P4/mmm and 25.58 Å³ per atom, which is 5 meV per atom lower, and which the energy above the hull doesn't count."]}, "run_times": {"this_property": ["r²SCAN single point with band energies (10 atoms, 162 k-points, bands at 45 k-points): 11 s on 4 vCPUs (AMD EPYC).", "r²SCAN single point with band energies, 4 runs (10 atoms, 162 k-points): from 10 s (bands at 100 k-points) to 21 s (bands at 320 k-points) on 16 vCPUs (AMD EPYC), summing to 67 s.", "BoltzTraP2, band interpolation and Boltzmann transport, 3 runs (10 atoms, 11 bands): from 9 s (45 irreducible k-points) to 12 s (100 irreducible k-points) on 4 vCPUs (AMD EPYC), summing to 32 s.", "Together these used 21 vCPU-minutes."]}}